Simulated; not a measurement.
{"molecule": "W(CO)4(PH3)", "what": "How tetracarbonyl(phosphine)tungsten ionises, takes up an electron and breaks into ions, in the gas", "formula": "C4H3O4PW", "ligands": {"CO": "carbonyl", "PH3": "phosphine"}, "about": "Each species is calculated as one molecule in vacuum, in its lowest form found. Molecules are chosen to fill series, and some have never been made.", "series": ["The ions of M(CO)4(PH3), in the gas", "The ions of W(CO)4L (L neutral), in the gas", "The ions of W(CO)ₙ(PH3), in the gas", "Ions by the loss of CO from M(CO)4(PH3), in the gas", "Ions by the loss of CO from W(CO)4L (L neutral), in the gas", "Ions by the loss of CO from W(CO)ₙ(PH3), in the gas", "Ions by the loss of PH3 from M(CO)4(PH3), in the gas", "Ions by the loss of L from W(CO)4L (L neutral), in the gas", "Ions by the loss of PH3 from W(CO)ₙ(PH3), in the gas"], "method": {"program": "PySCF 2.15.1, with density fitting. Our own code converges most of its orbitals, by direct minimisation, moves the atoms, and does some of its sums in a faster order.", "structures": "Relaxed in ωB97X-D3(BJ) and def2-TZVP (def2-SVP on C and H past 12 atoms), with core potentials beyond Kr, and with diffuse s and p functions for an anion. Differences of its forces gave the harmonic vibrations. Hirshfeld's charges and spins rest on spherical, spin-restricted Hartree–Fock atoms in their ground configurations, with fractional fillings.", "search": "A neutral's shapes, conformers and spins were searched with the learned potential OrbMol-v2, and then with DFT. Each ion was relaxed in its likely spins, first in def2-SVP, from the neutral's structure, from forms that the potential proposed and, with up to 8 atoms, from stretched and bent ones. It's the lowest form that any start reached, even if its bonds changed. Other isomers weren't searched for, and may lie lower.", "energies": "Differences of single points on those structures, with all electrons and scalar relativity (X2C), in x2c-TZVPPall with diffuse s, p and d functions (on H, x2c-TZVPall with a diffuse s). Each electronic state is the lowest found in ωB97X-D3(BJ), and the other methods start from it. Open shells are unrestricted, and so is a singlet where that was found to lower it. The main method is ωB97M-V, whose VV10 term is added after convergence, and B2GP-PLYP is a double hybrid. Each species has the spin that is lowest in ωB97M-V, unless all three other functionals put another lower. PBE0, and r²SCAN more so, tend to spread a hole or an extra electron too widely, which makes such ions too stable. An anion counts only if it holds its electron, in ωB97M-V and at its own structure, since the energy of one that doesn't depends on the basis.", "shared_terms": "Every method's value includes the same spin–orbit shift, from two-component X2C with Boettger's screening, in a split-valence basis, with 30% exact and 70% non-collinear Slater exchange, whose spin part is scaled where a transition metal's spin would otherwise change. In tests that scaling itself lowered a state by up to 0.14 eV (2% of an ionisation energy), and which states had it isn't recorded. The shift can also miss much of a degenerate level's lowering, which matters most in small radicals of heavy metals. Adiabatic values and thresholds are for 0 K, with the same unscaled zero-point energies. Vertical ones have none. An affinity is positive where the anion lies below the neutral.", "neutrals_whose_search_was_refined_in_PBE0-D3(BJ)_in_dft": ["W(CO)4(PH3)", "CO", "W(CO)4", "PH3"]}, "checks_against_measurements": ["On 24 measured vertical ionisation energies of transition metals' compounds (d⁰ and d¹⁰ halides and oxides, metallocenes and two carbonyls), ωB97M-V is off by a mean of 0.22 eV (2.3%), which passes the limit of 5% that was set beforehand, as do its trends. It had no case like this one, so this counts as unchecked.", "On 23 measured adiabatic ionisation energies of transition metals' compounds (small oxides, carbonyls, Cp compounds and three monofluorides), ωB97M-V is off by a mean of 0.22 eV (2.9%), which passes the limit of 5% that was set beforehand, as do its trends. It had no case like this one, so this counts as unchecked.", "On 36 measured adiabatic electron affinities of transition metals' compounds (mostly oxides and carbonyls, with only two halides), ωB97M-V is off by a mean of 0.20 eV (9.8%), which passes the limit of 12% that was set beforehand, as do its trends. It had no case like this one, so this counts as unchecked.", "On 14 measured vertical detachment energies (two thirds of them of metal halides' closed-shell anions), ωB97M-V is off by a mean of 0.13 eV (2.7%), but that is too few to judge. It gave no value for 1 more. Its mean signed error is -2.0%, and its largest is 0.22 eV. Its differences between related molecules are 17% off, and 5 of the 5 that are clearly not zero have the right sign. The other methods' mean errors are PBE0-D3(BJ) 11.1% on 14, r²SCAN-D4 15.0% on 14, B2GP-PLYP-D3(BJ) 5.4% on 14, CCSD(T) 1.2% on 14.", "On 16 measured thresholds of dissociative ionisation (of halomethanes, three hydrides and three carbonyls), ωB97M-V is off by a mean of 0.25 eV (2.1%), which passes the limit of 3% that was set beforehand, as do its trends. It had no case like this one, so this counts as unchecked.", "Vertical affinities and the other thresholds have no check of their own."], "check_of_the_search": "120 of these molecules, of up to 25 atoms, were drawn at random and calculated again from other starts, with twice the search. Of 63 main-group ones, 59 kept their ionisation energies and adiabatic affinity within 0.05 eV (about 0.5% of an ionisation energy), and in 1 a value changed by over 0.2 eV or only one search found the ion. Of 57 with a transition metal, 54 kept their ionisation energies and adiabatic affinity within 0.05 eV (about 0.5% of an ionisation energy), and in none a value changed by over 0.2 eV or only one search found the ion.", "check_in_a_second_code": "Psi4 1.11 repeated ωB97M-V's single points for 56 small molecules drawn at random, from its own first guess and with no search for the electronic state. Of 99 adiabatic ionisation energies and affinities, 88 agree within 0.02 eV (about 0.2% of an ionisation energy, or 1% of an affinity), and 9 differ by over 0.1 eV. In 8 of those Psi4's total energies are the higher, as they would be if it stopped in a higher state. The median difference is 0.3 meV. ", "doubts": ["Some of these results are doubtful; see the notes after them."], "ionisation": {"vertical_ionisation_energy": {"eV": {"ωB97M-V": 7.57, "PBE0-D3(BJ)": 7.85, "r²SCAN-D4": 7.95, "B2GP-PLYP-D3(BJ)": 7.93}, "agreement": "They agree on its sign, and span 0.38 eV (5% of ωB97M-V's).", "of_which_eV": {"spin–orbit": -0.07}}, "adiabatic_ionisation_energy": {"eV": {"ωB97M-V": 7.36, "PBE0-D3(BJ)": 7.72, "r²SCAN-D4": 7.87, "B2GP-PLYP-D3(BJ)": 7.81}, "agreement": "They agree on its sign, and span 0.51 eV (7% of ωB97M-V's).", "of_which_eV": {"zero-point": -0.02, "spin–orbit": -0.03}}, "the_ion's_relaxation_from_the_neutral's_structure_in_ωB97M-V_eV": -0.23, "the_orbital_that_is_emptied_in_ωB97M-V": {"percent_on": {"W 5d": 66, "O 2p": 18, "C 2p": 10}, "rms_radius_Å": 1.9, "without_that_electron_it_is_a": "doublet"}}, "attachment": {"vertical_electron_affinity": {"eV": {"ωB97M-V": 1.49, "PBE0-D3(BJ)": 1.6, "r²SCAN-D4": 1.66, "B2GP-PLYP-D3(BJ)": 1.53}, "agreement": "They agree on its sign, and span 0.17 eV (11% of ωB97M-V's).", "of_which_eV": {"spin–orbit": -0.01}}, "adiabatic_electron_affinity": {"eV": {"ωB97M-V": 1.69, "PBE0-D3(BJ)": 1.83, "r²SCAN-D4": 1.95, "B2GP-PLYP-D3(BJ)": 1.73}, "agreement": "They agree on its sign, and span 0.26 eV (15% of ωB97M-V's).", "of_which_eV": {"zero-point": 0.04, "spin–orbit": -0.01}}, "anion's_vertical_detachment_energy": {"eV": {"ωB97M-V": 2.02, "PBE0-D3(BJ)": 2.12, "r²SCAN-D4": 2.15, "B2GP-PLYP-D3(BJ)": 2.01}, "agreement": "They agree on its sign, and span 0.14 eV (7% of ωB97M-V's).", "of_which_eV": {"spin–orbit": -0.01}}, "the_ion's_relaxation_from_the_neutral's_structure_in_ωB97M-V_eV": -0.17, "the_extra_electron's_orbital_in_the_relaxed_anion_in_ωB97M-V": {"percent_on": {"C 2p": 39, "W 5d": 22, "O 2p": 16, "W 6s": 4, "beyond the free atoms' filled and partly filled shells": 8}, "rms_radius_Å": 2.2, "without_that_electron_it_is_a": "singlet"}}, "breaking": {"a_threshold_is": "The least energy that an electron has to bring, for two parts at rest in their lowest forms. An ion can appear later than that, since no barrier or rate of breaking is calculated, and attachment happens only at the molecule's resonances, which aren't calculated either. A negative threshold means that the step gives out energy. To break a bond into neutrals or an ion pair, an electron usually has to excite the molecule first, which can take several eV more than the energy given. Only the breaks that are listed were calculated, and another, such as one within a ligand or the loss of H2 or HX, may need less.", "breaks": [{"parts": [{"species": "W(CO)3(PH3)", "name": "tricarbonyl(phosphine)tungsten", "spins": {"W(CO)3(PH3)": "singlet", "W(CO)3(PH3)⁺": "doublet", "W(CO)3(PH3)⁻": "doublet"}, "in_ωB97M-V_eV": {"adiabatic ionisation energy": 7.23, "adiabatic electron affinity": 1.41}}, {"species": "CO", "name": "carbon monoxide", "spins": {"CO": "singlet", "CO⁺": "doublet"}, "in_ωB97M-V_eV": {"adiabatic ionisation energy": 14.21}, "notes": ["No form of CO⁻ was found that holds its electron and lies less than 1 eV above CO, in ωB97X-D3(BJ) and without zero-point energy."]}], "thresholds": [{"bond dissociation energy at 0 K": "W(CO)4(PH3) → W(CO)3(PH3) + CO", "eV": {"ωB97M-V": 1.85, "PBE0-D3(BJ)": 2.08, "r²SCAN-D4": 2.14, "B2GP-PLYP-D3(BJ)": 2.05}, "agreement": "They agree on its sign, and span 0.29 eV (16% of ωB97M-V's).", "of_which_eV": {"zero-point": -0.08, "spin–orbit": -0.02}}, {"dissociative ionisation": "e⁻ + W(CO)4(PH3) → W(CO)3(PH3)⁺ + CO + 2 e⁻", "eV": {"ωB97M-V": 9.08, "PBE0-D3(BJ)": 9.63, "r²SCAN-D4": 9.81, "B2GP-PLYP-D3(BJ)": 9.7}, "agreement": "They agree on its sign, and span 0.73 eV (8% of ωB97M-V's).", "of_which_eV": {"zero-point": -0.09, "spin–orbit": -0.04}, "dissociation_energy_of_W(CO)4(PH3)⁺_into_these_in_ωB97M-V_eV": 1.73}, {"dissociative ionisation": "e⁻ + W(CO)4(PH3) → W(CO)3(PH3) + CO⁺ + 2 e⁻", "eV": {"ωB97M-V": 16.07, "PBE0-D3(BJ)": 16.05, "r²SCAN-D4": 15.98, "B2GP-PLYP-D3(BJ)": 16.07}, "agreement": "They agree on its sign, and span 0.09 eV (1% of ωB97M-V's).", "of_which_eV": {"zero-point": -0.08, "spin–orbit": -0.02}, "dissociation_energy_of_W(CO)4(PH3)⁺_into_these_in_ωB97M-V_eV": 8.71}, {"dissociative attachment": "e⁻ + W(CO)4(PH3) → W(CO)3(PH3)⁻ + CO", "eV": {"ωB97M-V": 0.44, "PBE0-D3(BJ)": 0.52, "r²SCAN-D4": 0.48, "B2GP-PLYP-D3(BJ)": 0.5}, "agreement": "They agree on its sign, and span 0.08 eV (18% of ωB97M-V's).", "of_which_eV": {"zero-point": -0.11, "spin–orbit": -0.03}, "dissociation_energy_of_W(CO)4(PH3)⁻_into_these_in_ωB97M-V_eV": 2.13}, {"ion pair": "e⁻ + W(CO)4(PH3) → W(CO)3(PH3)⁻ + CO⁺ + e⁻", "eV": {"ωB97M-V": 14.65, "PBE0-D3(BJ)": 14.49, "r²SCAN-D4": 14.31, "B2GP-PLYP-D3(BJ)": 14.53}, "agreement": "They agree on its sign, and span 0.34 eV (2% of ωB97M-V's).", "of_which_eV": {"zero-point": -0.11, "spin–orbit": -0.03}}]}, {"parts": [{"species": "W(CO)4", "name": "tetracarbonyltungsten", "spins": {"W(CO)4": "singlet", "W(CO)4⁺": "doublet", "W(CO)4⁻": "doublet"}, "in_ωB97M-V_eV": {"adiabatic ionisation energy": 7.83, "adiabatic electron affinity": 1.85}}, {"species": "PH3", "name": "phosphine", "spins": {"PH3": "singlet", "PH3⁺": "doublet"}, "in_ωB97M-V_eV": {"adiabatic ionisation energy": 9.85}, "notes": ["No form of PH3⁻ was found that holds its electron and lies less than 1 eV above PH3, in ωB97X-D3(BJ) and without zero-point energy."]}], "thresholds": [{"bond dissociation energy at 0 K": "W(CO)4(PH3) → W(CO)4 + PH3", "eV": {"ωB97M-V": 1.56, "PBE0-D3(BJ)": 1.68, "r²SCAN-D4": 1.62, "B2GP-PLYP-D3(BJ)": 1.79}, "agreement": "They agree on its sign, and span 0.23 eV (15% of ωB97M-V's).", "of_which_eV": {"zero-point": -0.09, "spin–orbit": -0.02}}, {"dissociative ionisation": "e⁻ + W(CO)4(PH3) → W(CO)4⁺ + PH3 + 2 e⁻", "eV": {"ωB97M-V": 9.4, "PBE0-D3(BJ)": 9.9, "r²SCAN-D4": 9.99, "B2GP-PLYP-D3(BJ)": 10.1}, "agreement": "They agree on its sign, and span 0.70 eV (7% of ωB97M-V's).", "of_which_eV": {"zero-point": -0.11, "spin–orbit": -0.04}, "dissociation_energy_of_W(CO)4(PH3)⁺_into_these_in_ωB97M-V_eV": 2.04}, {"dissociative ionisation": "e⁻ + W(CO)4(PH3) → W(CO)4 + PH3⁺ + 2 e⁻", "eV": {"ωB97M-V": 11.41, "PBE0-D3(BJ)": 11.4, "r²SCAN-D4": 11.3, "B2GP-PLYP-D3(BJ)": 11.47}, "agreement": "They agree on its sign, and span 0.17 eV (1% of ωB97M-V's).", "of_which_eV": {"zero-point": -0.11, "spin–orbit": -0.02}, "dissociation_energy_of_W(CO)4(PH3)⁺_into_these_in_ωB97M-V_eV": 4.05}, {"dissociative attachment": "e⁻ + W(CO)4(PH3) → W(CO)4⁻ + PH3", "eV": {"ωB97M-V": -0.29, "PBE0-D3(BJ)": -0.35, "r²SCAN-D4": -0.53, "B2GP-PLYP-D3(BJ)": -0.19}, "agreement": "They agree on its sign, and span 0.34 eV (117% of ωB97M-V's).", "of_which_eV": {"zero-point": -0.13, "spin–orbit": -0.04}, "dissociation_energy_of_W(CO)4(PH3)⁻_into_these_in_ωB97M-V_eV": 1.4}, {"ion pair": "e⁻ + W(CO)4(PH3) → W(CO)4⁻ + PH3⁺ + e⁻", "eV": {"ωB97M-V": 9.55, "PBE0-D3(BJ)": 9.37, "r²SCAN-D4": 9.14, "B2GP-PLYP-D3(BJ)": 9.49}, "agreement": "They agree on its sign, and span 0.41 eV (4% of ωB97M-V's).", "of_which_eV": {"zero-point": -0.14, "spin–orbit": -0.04}}]}], "notes": ["In ωB97M-V the lowest dissociative ionisation here is e⁻ + W(CO)4(PH3) → W(CO)3(PH3)⁺ + CO + 2 e⁻, at 9.08 eV. It's the lowest in the other methods too.", "In ωB97M-V the lowest dissociative attachment here is e⁻ + W(CO)4(PH3) → W(CO)4⁻ + PH3, at -0.29 eV. It's the lowest in the other methods too."]}, "structures": [{"species": "W(CO)4(PH3)", "spin": "singlet", "in_ωB97X-D3(BJ)": {"parts": [{"part": "W", "count": 1, "Hirshfeld_charge_e": 0.08}, {"part": "CO", "count": 2, "distances_Å": {"W–C": 2.051}, "Hirshfeld_charge_e": -0.04}, {"part": "CO", "count": 1, "distances_Å": {"W–C": 1.936}, "Hirshfeld_charge_e": -0.14}, {"part": "CO", "count": 1, "distances_Å": {"W–C": 2.018}, "Hirshfeld_charge_e": -0.07}, {"part": "PH3", "count": 1, "distances_Å": {"W–P": 2.46}, "Hirshfeld_charge_e": 0.2}], "angles_degrees": {"C–W–C": [89, 90, 177], "C–W–P": [90, 91, 179]}, "zero_point_energy_eV": 1.669, "atoms_Å": "W 0.000 0.000 0.000; C 0.605 1.173 -1.570; O 0.992 1.853 -2.407; C -0.534 -1.128 1.627; O -0.780 -1.733 2.569; C 1.580 0.561 0.968; O 2.518 0.906 1.552; C 1.037 -1.559 -0.752; O 1.657 -2.434 -1.161; P -1.294 1.888 0.900; H -2.661 2.072 0.579; H -0.865 3.202 0.618; H -1.420 2.015 2.300"}}, {"species": "W(CO)4(PH3)⁺", "spin": "doublet", "⟨S²⟩_in_ωB97M-V": 0.76, "spins_relaxed": ["doublet", "quartet"], "starts_relaxed": {"by the learned potential": 40, "by DFT": 6}, "in_ωB97X-D3(BJ)": {"parts": [{"part": "W", "count": 1, "Hirshfeld_charge_e": 0.26, "Hirshfeld_spin": 0.68}, {"part": "CO", "count": 1, "distances_Å": {"W–C": 1.992}, "Hirshfeld_charge_e": 0.08, "Hirshfeld_spin": 0.15}, {"part": "CO", "count": 1, "distances_Å": {"W–C": 2.092}, "Hirshfeld_charge_e": 0.13, "Hirshfeld_spin": 0.1}, {"part": "CO", "count": 1, "distances_Å": {"W–C": 2.085}, "Hirshfeld_charge_e": 0.09, "Hirshfeld_spin": 0.01}, {"part": "CO", "count": 1, "distances_Å": {"W–C": 2.072}, "Hirshfeld_charge_e": 0.07, "Hirshfeld_spin": 0.01}, {"part": "PH3", "count": 1, "distances_Å": {"W–P": 2.516}, "Hirshfeld_charge_e": 0.37, "Hirshfeld_spin": 0.04}], "angles_degrees": {"C–W–C": [87, 88, 94, 178], "C–W–P": [87, 91, 96, 176]}, "zero_point_energy_eV": 1.646, "atoms_Å": "W 0.000 0.000 0.000; C 1.044 -0.441 -1.639; O 1.632 -0.705 -2.577; C 0.813 1.926 -0.070; O 1.274 2.958 -0.121; C 1.539 -0.502 1.314; O 2.389 -0.779 2.010; C -1.574 0.462 -1.266; O -2.424 0.680 -1.984; P -1.028 -2.282 0.254; H -0.130 -3.352 0.081; H -2.086 -2.674 -0.585; H -1.562 -2.599 1.519"}}, {"species": "W(CO)4(PH3)⁻", "spin": "doublet", "⟨S²⟩_in_ωB97M-V": 0.77, "spins_relaxed": ["doublet", "quartet"], "starts_relaxed": {"by the learned potential": 22, "by DFT": 4}, "in_ωB97X-D3(BJ)": {"parts": [{"part": "W", "count": 1, "Hirshfeld_charge_e": -0.11, "Hirshfeld_spin": 0.38}, {"part": "CO", "count": 2, "distances_Å": {"W–C": 2.028}, "Hirshfeld_charge_e": -0.24, "Hirshfeld_spin": 0.25}, {"part": "CO", "count": 1, "distances_Å": {"W–C": 2.002}, "Hirshfeld_charge_e": -0.21, "Hirshfeld_spin": 0.1}, {"part": "CO", "count": 1, "distances_Å": {"W–C": 1.941}, "Hirshfeld_charge_e": -0.27, "Hirshfeld_spin": -0.07}, {"part": "PH3", "count": 1, "distances_Å": {"W–P": 2.423}, "Hirshfeld_charge_e": 0.07, "Hirshfeld_spin": 0.09}], "angles_degrees": {"C–W–C": [90, 92, 100, 160], "C–W–P": [88, 89, 180]}, "zero_point_energy_eV": 1.629, "atoms_Å": "W 0.000 0.000 0.000; C -1.031 0.110 -1.744; O -1.652 0.215 -2.725; C 0.388 0.025 1.991; O 0.575 0.084 3.141; C 0.057 -2.000 -0.068; O 0.130 -3.160 -0.123; C 1.814 0.085 -0.687; O 2.907 0.156 -1.101; P -0.055 2.421 0.079; H 1.079 3.171 -0.338; H -0.240 3.134 1.295; H -0.994 3.183 -0.666"}}], "notes_on_the_results": {"doubts": ["ωB97M-V lies 0.55 eV outside the other functionals' range for e⁻ + W(CO)4(PH3) → W(CO)3(PH3)⁺ + CO + 2 e⁻ (and over 0.3 eV for the adiabatic ionisation energy and 1 more threshold), so the main value is unsure. In smaller compounds of transition metals where it did so, CCSD(T) usually lay towards the others."]}, "run_times": ["ωB97X-D3(BJ) relaxations of a neutral species, with its vibrations, and its single points in four functionals and with spin–orbit coupling, and its ions at that structure, its Hartree–Fock orbitals and its dipole in small fields, in PySCF (13 atoms): 1,191 s on 16 vCPUs (AMD EPYC).", "search over the ions' shapes, conformers and spins, with the learned potential OrbMol-v2, 4 runs (4 to 13 atoms): 14 to 80 s each on 4 vCPUs (AMD EPYC).", "ωB97X-D3(BJ) relaxations of a cation, with its vibrations, and its single points in four functionals and with spin–orbit coupling, in PySCF (13 atoms): 1,705 s on 16 vCPUs (AMD EPYC).", "ωB97X-D3(BJ) relaxations of an anion, with its vibrations, and its single points in four functionals and with spin–orbit coupling, in PySCF (13 atoms): 2,136 s on 16 vCPUs (AMD EPYC).", "search over shapes, conformers and spins, with the learned potential OrbMol-v2 (11 atoms): 52 s on 4 vCPUs (AMD EPYC).", "ωB97X-D3(BJ) relaxations of a neutral species, with its vibrations, and its single points in four functionals and with spin–orbit coupling, and its ions at that structure, its Hartree–Fock orbitals and its dipole in small fields, in PySCF, 2 runs (9 to 11 atoms): 1,508 to 2,388 s each on 8 vCPUs (AMD EPYC).", "ωB97X-D3(BJ) relaxations of a cation, with its vibrations, and its single points in four functionals and with spin–orbit coupling, in PySCF, 2 runs (9 to 11 atoms): 2,378 to 2,872 s each on 8 vCPUs (AMD EPYC).", "ωB97X-D3(BJ) relaxations of an anion, with its vibrations, and its single points in four functionals and with spin–orbit coupling, in PySCF, 2 runs (9 to 11 atoms): 2,426 to 3,310 s each on 8 vCPUs (AMD EPYC).", "ωB97X-D3(BJ) relaxations of a neutral species, with its vibrations, and its single points in four functionals and with spin–orbit coupling, and its ions at that structure, its Hartree–Fock orbitals and its dipole in small fields, in PySCF, 2 runs (2 to 4 atoms): 21 to 26 s each on 4 vCPUs (AMD EPYC).", "ωB97X-D3(BJ) relaxations of a cation, with its vibrations, and its single points in four functionals and with spin–orbit coupling, in PySCF, 2 runs (2 to 4 atoms): 25 to 26 s each on 4 vCPUs (AMD EPYC).", "ωB97X-D3(BJ) relaxations of an anion, in PySCF, 2 runs (2 to 4 atoms): 14 to 18 s each on 4 vCPUs (AMD EPYC)."]}